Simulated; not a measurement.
{"formula": "Sr2Ni3CuSn4", "space_group": "P-4m2", "property": "relaxed structure and formation energy", "method": {"name": "r²SCAN", "program": "dft", "known_error": "On alloys and other crystals with few anions or none in our tests, it missed measured formation enthalpies by 0.05 eV per atom and volumes by 1.5% on average. Its competing phases and elements may have used any of our builds. Put on one zero, their energies agreed within 0.13 meV per atom in nine of ten, but about one magnetic run in fifty ended in another state."}, "notes": ["A learned potential took the relaxation's first steps, and DFT finished it. No distortion of lower symmetry was looked for, except any that an order of spins or orbitals brings, so the crystal may be unstable against one.", "The values with spin–orbit coupling rest on a further run, with no atom moved. All the others leave it out.", "The hull is built from a list of measured and predicted phases of these elements, in the same method. Most of those were relaxed by a learned potential and then loosely by DFT, which in a few left the potential's cell as it was.", "In our tests the cohesive energies of 22 transition metals missed by 0.4 eV per atom on average, and a compound carries its elements' errors in proportion.", "The states at the Fermi level are averaged over about 0.1 eV.", "A label such as Ni1 counts that element's sites, in the structure's order.", "Our list of phases has no other structure of this formula, so none was compared.", "r²SCAN puts grey tin, the reference for Sn, about 0.1 eV per atom too far below white tin, the metal (against the real difference in Mehl et al., arXiv:2010.07168). So a metal's formation energy can be about 0.1 eV too high for each Sn atom, as our fit to measured intermetallics also finds, with a wide scatter. That changes its energy above the hull only where elemental Sn is a competing phase."], "values": {"formation_energy_eV_per_atom": -0.392, "energy_above_hull_meV_per_atom": 34, "cohesive_energy_eV_per_atom": 3.84, "band_gap_eV": 0.0, "states_at_fermi_level_per_eV_per_atom": 0.49, "unenhanced_sommerfeld_coefficient_mJ_per_K2_per_mol_of_atoms": 1.16, "density_g_per_cm3": 7.04, "volume_Å3_per_atom": 20.99, "magnetic_order": "none", "formation_energy_with_spin_orbit_eV_per_atom": -0.392, "band_gap_with_spin_orbit_eV": 0.0, "states_at_fermi_level_with_spin_orbit_per_eV_per_atom": 0.49, "dimensions_of_bonding": 3, "is_polar": false, "nearest_neighbours_Å": {"Ni–Sn": 2.58, "Cu–Sn": 2.6, "Sr–Ni": 3.38}, "neighbours": {"Sr": "6 Ni (2 at 3.38 and 4 at 3.46 Å), 2 Cu at 3.38 Å and 8 Sn (4 at 3.41 and 4 at 3.48 Å) [1 more Sn at 3.82 Å]", "Ni1": "4 Sn at 2.60 Å, 4 Cu at 3.18 Å and 4 Sr at 3.38 Å", "Ni2": "5 Sn (1 at 2.58 and 4 at 2.60 Å) and 4 Sr at 3.46 Å", "Cu": "4 Sn at 2.60 Å, 4 Ni at 3.18 Å and 4 Sr at 3.38 Å", "Sn1 and Sn2": "4 Ni at 2.60 Å, 4 Sn at 3.18 Å and 4 Sr at 3.48 Å [distorted cuboctahedron]", "Sn3": "3 Ni (1 at 2.58 and 2 at 2.60 Å), 2 Cu at 2.60 Å and 4 Sr at 3.41 Å [1 more Sr at 3.82 Å]"}, "lowest_mixture_of_other_formulas": [{"formula": "Ni3Sn2", "space_group": "Pnma", "share_of_atoms": 0.5, "formation_energy_eV_per_atom": -0.215, "structure_is_from": "the Materials Project"}, {"formula": "SrSn", "space_group": "Cmcm", "share_of_atoms": 0.4, "formation_energy_eV_per_atom": -0.795, "structure_is_from": "the Materials Project"}, {"formula": "Cu", "share_of_atoms": 0.1}], "energy_above_that_mixture_meV_per_atom": 34}, "structure": {"cell": {"a": 4.503, "c": 10.352}, "sites": [["Sr", "2g", 0, 0.5, 0.2436], ["Ni", "1a", 0, 0, 0], ["Ni", "2g", 0, 0.5, 0.6253], ["Cu", "1b", 0.5, 0.5, 0], ["Sn", "1c", 0.5, 0.5, 0.5], ["Sn", "1d", 0, 0, 0.5], ["Sn", "2g", 0, 0.5, 0.875]], "relaxed_in": "r²SCAN", "before_relaxation": {"source": "a calculated one from the Alexandria database", "space_group": "P-4m2", "cell": {"a": 4.513, "c": 10.573}, "sites": [["Sr", "2g", 0, 0.5, 0.2442], ["Ni", "1a", 0, 0, 0], ["Ni", "2g", 0, 0.5, 0.6274], ["Cu", "1b", 0.5, 0.5, 0], ["Sn", "1c", 0.5, 0.5, 0.5], ["Sn", "1d", 0, 0, 0.5], ["Sn", "2g", 0, 0.5, 0.8739]]}}, "notes_on_the_results": {"notes": ["The formation energy is relative to fcc Sr (ferromagnetic in r²SCAN, unlike the real metal; the moments lower that metal by about 8 meV per Sr atom), ferromagnetic fcc Ni, fcc Cu and grey Sn.", "No lower state came from starting with parallel or opposed spins."]}, "run_times": {"relaxation_and_ground_state": ["The learned potential PET-OMat, first guess at the structure, which DFT may not use (10 atoms): 10 s on 4 vCPUs (AMD EPYC).", "r²SCAN single point, 8 runs: from 15 s (10 atoms, 144 k-points, light settings) to 64 s (20 atoms, 72 k-points, spin-polarised, light settings) on 4 vCPUs (AMD EPYC), summing to 4.4 min.", "r²SCAN single point (20 atoms, 72 k-points, spin-polarised, light settings): 24 s on 16 vCPUs (AMD EPYC).", "r²SCAN relaxation (10 atoms, 192 k-points, 5 steps): 14 s on 16 vCPUs (Intel Xeon).", "r²SCAN single point with band energies (10 atoms, 216 k-points, bands at 121 k-points): 17 s on 16 vCPUs (AMD EPYC).", "r²SCAN single point with density of states (10 atoms, 147 k-points, 1,176-point k-mesh for the density of states): 16 s on 16 vCPUs (AMD EPYC).", "r²SCAN+SOC single point with density of states (10 atoms, 147 k-points, 1,176-point k-mesh for the density of states): 53 s on 16 vCPUs (AMD EPYC).", "Together these used 51 vCPU-minutes."]}}